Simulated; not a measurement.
{"step": "NiCp(NO)* → Ni(cyclo[CCHCHCHCH])(NO)* + H*", "covered_by": "N(CH3)2*, 3 in the cell, or 2.6 a nm²", "abbreviations": {"Cp": "cyclopentadienyl, C5H5"}, "face": "NiSi(111)", "about": "Part of a network of reactions for the thermal atomic layer deposition of NiSi on itself. The slab was cut from the crystal at rev-vdW-DF2's lattice (a = 5.156, b = 3.364, c = 5.600 Å), and is 8.2 Å thick, with its lowest 57% of atoms held and Ni and Si outermost. In rev-vdW-DF2 it had the lowest surface energy, by only 1 to 3%, of 39 endings of 9 low-index faces that aren't polar, each in its smallest cell, at chemical potentials midway between those of the film's equilibria with its two neighbouring solids. In rev-vdW-DF2's tests of this slab with Cl, CO and an adatom, a finer k-mesh than the energies' moved an energy of adsorption by up to 0.01 eV (0.8%), a wider cell (where the site was the same) by 0.009 eV (0.7%), and more held layers by 0.03 eV (2.3%), where the percentages are of those energies' mean size.", "method": "Plane-wave PAW DFT in our DFT code. rev-vdW-DF2 made the structures and vibrations, from starts that learned potentials proposed, and r²SCAN+rVV10, optB88-vdW and RPBE are single points on those structures. optB88-vdW is close kin to rev-vdW-DF2, so their agreement shows little. RPBE has no dispersion, so it binds large fragments too weakly, to the slab and to each other. A star marks what is adsorbed. Energies are electronic, with no zero-point energy unless they say so. PET-MAD ran with D3 dispersion. The slab is Ni42Si48, with its lowest 51 atoms held, in a cell of 1.16 nm² by 27.5 Å, with a dipole correction. Its k-mesh is 2×2 shifted for structures and 3×3 shifted for energies, which are extrapolated from a Gaussian smearing of 0.2 eV. Each energy had a search for lower electronic states. rev-vdW-DF2's also tested for a magnet, and the other methods have spin only where it found one. In a bond or a structure the slab's atoms are marked (s) and the layer's (l), and z is from the slab's highest atom under the layer alone. Atoms count as bonded within 1.22 times the sum of their covalent radii plus 0.1 Å, and hollows of different stacking aren't told apart. Wavenumbers are with the slab held still, so by the reduced mass the stretch of a bond to one of its atoms is too low, by up to about half where that atom is much the lighter. The layer is held still too, so the stretch of a heavy atom's bond to one of its light atoms can be several times too low. The layer's copies are spectators, and whatever the equation names is added to them. Every structure has that same count, which stay whole on the slab but are arranged anew, and its energy is taken against the layer alone, as its own search arranged it, which needn't be the lowest way. What is added can squeeze the spectators into the rest of a small cell, which can cost more than on a wide face at this coverage. Only a metal atom that is added, bare or in a complex, may bond to spectators, and not if one of its ligands is their like. Any other bond to one counts as another species, and so as another step. Whether such a layer would form, or last at a process's temperature, isn't tested here. Each reactant and product is at its lowest found, in a cell of its own with the whole layer. But NiCp(NO)* was sought by landing the free molecule, so a lower form may lie behind a barrier. A path may pass through such a form, and the values still count from the given one.", "the_layer_alone_in_rev-vdW-DF2": {"copies_by_their_bonds": {"N to 1 Si": 3}}, "search": "The learned potential PET-MAD began 18 scans and 40 guesses with the bonds half made, tried tops in 160 further arrangements of the spectators, and refined the lowest. DFT tried 3 of its lowest paths, and a lower one may exist. Moves between sites, of the spectators too, are taken to be faster than the step.", "known_errors": ["Against 15 barriers of small molecules on Ru, Rh, Ir and NiAl, derived from measurements (three are those of functionals that match molecular beams, one of them RPBE), the mean absolute error was 0.41 eV (46% of the mean size) in rev-vdW-DF2, 0.50 (55%) in r²SCAN+rVV10, 0.35 (39%) in optB88-vdW and 0.16 (18%) in RPBE. On average rev-vdW-DF2 put the 7 from the gas 0.56 eV (77%) too low, the 5 splittings on the surface 0.29 eV (31%) too low and the 3 recombinations 0.28 eV (22%) too high. In rev-vdW-DF2, 29 differences between them of over 0.2 eV (0.87 on average) were 58% off, and 86% had the right sign. So rev-vdW-DF2 missed our pass mark (0.2 eV and 25%, with differences under 50% off and 85% right in sign). RPBE met it. Trends between faces are barely tested. No measured case had a halogen, a precursor or a large ligand, or was on Mo or a silicide.", "In all 26 whole reactions that were checked against tabulated enthalpies (of metal halides, carbonyls and RuO₄), all four methods put the way from the gaseous precursor to the film too far uphill, by a mean 1.6 to 1.9 eV a molecule (47% to 57% of the mean size). Their spread doesn't show this error, and how it's shared among the steps is unknown.", "That check is of clean faces. Among spectators only two values were checked, water's binding among O on Ru and CO's barrier to burning among O on Rh (with 0.44 of a layer, against the measured 0.5), and the mean absolute error was 0.18 eV (20% of the mean size) in rev-vdW-DF2, 0.33 (37%) in r²SCAN+rVV10, 0.18 (21%) in optB88-vdW and 0.27 (30%) in RPBE. These are too few for a pass.", "A lower arrangement may exist. A fragment that is no step's reactant has seldom had such a start.", "Of 161 random states and tops on covered faces, a search twice as long from another seed found one lower by over 0.1 eV for 29 (18%), by 1.12 eV at most, and only a higher one for 25. It found one for 1 of the 2 that had none.", "In 14 random cases with no spin in the narrower cells, VASP's r²SCAN+rVV10 gave the saddles' heights over their two ends within 0.008 eV of this program's on average (1.0% of their mean size), and 0.04 eV at worst."], "outcome": "The top is a saddle that was converged on DFT's forces, with a negative curvature along its mode. DFT relaxations from its two sides gave the structures before and after it. Those could stop at 0.05 eV/Å, so either may be a shelf and no true minimum.", "top_above_the_reactants_eV": {"covered": {"rev-vdW-DF2": 1.63, "r²SCAN+rVV10": 1.63, "optB88-vdW": 1.74, "RPBE": 1.72, "range": "0.11 eV, 7% of their mean size (0.11 eV without RPBE)"}, "clean": {"rev-vdW-DF2": 1.66, "r²SCAN+rVV10": 1.68, "optB88-vdW": 1.76, "RPBE": 1.93}}, "top_above_the_free_molecule_eV": {"covered": {"rev-vdW-DF2": -0.42, "r²SCAN+rVV10": -0.89, "optB88-vdW": -0.51, "RPBE": 1.92, "range": "2.81 eV, 301% of their mean size (0.47 eV without RPBE)", "signs": "differ, but only by RPBE's"}, "clean": {"rev-vdW-DF2": -1.11, "r²SCAN+rVV10": -1.58, "optB88-vdW": -1.1, "RPBE": 0.6}}, "entrance": "PET-MAD pressed the molecule through the layer onto the slab and lifted it off in several ways, and DFT relaxed only the highest point of the lowest one or two, with the height of its centre held and springs that keep its bonds from stretching far, which can raise it. A point whose layer then moved by over 0.8 Å is passed over, so the easiest way in may be lower. It lay 5.5 Å from the slab, and at -0.21 eV against the free molecule in rev-vdW-DF2. So no clear barrier over the gas was seen, but the potential may hide one further in. The layer moved by up to 0.6 Å in that relaxation, so a point further in may lie higher.", "rates": {"about": "By transition-state theory, at kT/h over the highest in free energy of the top and the two sides, with no tunnelling, diffusion or count of equivalent paths. Where two fragments meet, a constant is per site, and is to be multiplied by both coverages. The adsorbate's atoms vibrate harmonically on a rigid slab, with imaginary modes and those under 50 cm⁻¹ raised to that, which understates the entropy of what is loosely bound. They leave out the layer's own vibrations and the entropy of its arrangements. The products apart have no energy here, so no rise to them is counted.", "°C": [200, 300, 400], "forward": {"rev-vdW-DF2_zero_point_change_to_the_top_eV": -0.24, "rev-vdW-DF2_prefactor_over_the_top_at_300_°C_per_s": "1.2e+13", "log10_rate_constant_per_s": {"rev-vdW-DF2": [-1.8, 0.8, 2.8], "r²SCAN+rVV10": [-1.8, 0.8, 2.8], "optB88-vdW": [-3.0, -0.1, 1.9], "RPBE": [-2.8, 0.1, 2.1], "range": [1.2, 0.9, 0.9], "range_without_RPBE": [1.2, 0.9, 0.9]}}, "from_the_gas": {"about": "Of an ideal gas that is trapped at every collision, and then either leaves or takes this step, on 15 sites a nm². It assumes a free way to where the path begins, which may be a ready hole in the layer, so the real chance may be orders of magnitude lower.", "collisions_per_site_and_s_at_10_Pa": [6500.0, 5900.0, 5500.0], "log10_chance_per_collision_if_the_way_in_is_free": {"rev-vdW-DF2": [0.0, -0.1, -0.2], "r²SCAN+rVV10": [0.0, 0.0, 0.0], "optB88-vdW": [0.0, 0.0, -0.1], "RPBE": [-23.0, -19.7, -17.3], "range": [23.0, 19.7, 17.3], "range_without_RPBE": [0.0, 0.1, 0.2]}}}, "in_rev-vdW-DF2": {"apart": {"NiCp(NO)*": "Ni to 2 Si; N to 1 Ni and 1 Si; O to 1 Si"}, "along_the_path": {"before": {"eV_against_the_top_on_the_structures_mesh": -1.29, "parting_C6–H7_Å": 1.1, "bonded": "Ni to 1 Ni and 3 Si; C to 1 Si; N to 1 Ni and 2 Si; O to 1 Si"}, "top": {"eV_against_the_top_on_the_structures_mesh": 0.0, "parting_C6–H7_Å": 1.64, "bonded": "Ni to 1 Ni and 3 Si; C to 1 Si; H to 1 Ni and 1 Si; N to 1 Ni and 2 Si; O to 1 Si"}, "after": {"eV_against_the_top_on_the_structures_mesh": -0.72, "parting_C6–H7_Å": 2.45, "bonded": "Ni to 1 Ni and 1 Si; C to 1 Si; H to 1 Ni; N to 1 Ni and 1 Si; O to 1 Si"}}, "at_the_top": {"bonds_to_the_slab_Å": {"Ni1–Si(s)": [2.17, 2.43, 2.63], "Ni1–Ni(s)": [2.59], "C6–Si(s)": [1.89], "H7–Ni(s)": [1.7], "H7–Si(s)": [1.85], "N12–Si(s)": [1.74, 2.32], "N12–Ni(s)": [2.17], "O13–Si(s)": [1.71]}, "own_bonds_Å": {"C2–C4": 1.4, "Ni1–C6": 2.29, "C4–C6": 1.43, "Ni1–C8": 2.1, "C6–C8": 1.48, "C2–C10": 1.41, "C8–C10": 1.42, "Ni1–N12": 1.88, "N12–O13": 1.47}, "bader_charge_e": -2.84, "bader_charges_e": {"Ni1": 0.12, "C2": -0.03, "C4": -0.04, "C6": -0.73, "C8": -0.14, "C10": -0.05, "N12": -1.04, "O13": -0.96}, "work_function_eV": {"the_layer_alone": 3.89, "with_it": 4.06}, "wavenumbers_cm-1": "891i 62 72 107 126 159 183 197 216 230 256 356 380 562 571 583 641 682 709 728 776 788 812 825 871 966 1036 1037 1062 1102 1152 1256 1294 1392 1416 3054 3096 3113 3122", "to_the_nearest_spectators_Å": ["O13–H(l) 2.47", "N12–H(l) 2.61", "Ni1–H(l) 3.14"], "structure_Å": "Ni1 0.00 0.00 0.64; C2 1.49 0.55 3.81; H3 1.59 1.25 4.64; C4 2.41 0.40 2.77; H5 3.29 1.02 2.60; C6 1.88 -0.54 1.83; H7 2.54 -1.89 1.19; C8 0.59 -1.02 2.39; H9 0.20 -2.02 2.22; C10 0.40 -0.31 3.60; H11 -0.43 -0.48 4.29; N12 0.49 1.78 0.32; O13 1.34 2.83 0.90; Si(s) -0.89 2.08 -0.70; Si(s) -1.02 -1.68 -0.27; Ni(s) -2.35 0.30 -0.40; Si(s) 2.28 -0.51 -0.02; Ni(s) 2.76 -2.74 -0.26; Ni(s) 1.41 1.08 -1.52; Si(s) 2.49 2.75 -0.36; H(l) 1.65 5.11 1.80; H(l) -1.25 2.56 2.11; H(l) -2.80 0.00 2.06"}}, "notes": ["In RPBE the reactant lies above the free molecule at this structure, so barriers and rates from that state mean little there."], "doubts": ["Some of these results are doubtful; see the notes after them."], "notes_on_the_results": {"doubts": ["In rev-vdW-DF2 2 of 6 starts of NiCp(NO)* didn't stay as they were. The lowest of those became NiCpN* + O*, 2.40 eV below the given state, which may be short-lived."]}, "run_times": ["a search for a fragment's layers with the learned potential PET-MAD (162 atoms): 6,460 s on 16 vCPUs (AMD EPYC).", "anneals by molecular dynamics, and relaxations with a learned potential, and not DFT (117 atoms): 95 s on one shared H100.", "relaxations with a learned potential, and not DFT (117 atoms): 3 s on one shared H100.", "rev-vdW-DF2 relaxation of a slab in our DFT code, 5 runs (117 atoms): 111 to 561 s each on 16 vCPUs (AMD EPYC, Intel Xeon).", "rev-vdW-DF2 single point on a slab in our DFT code, with a search for lower electronic states, 4 runs (117 to 130 atoms): 119 to 322 s each on 16 vCPUs (AMD EPYC, Intel Xeon).", "a search for a fragment's poses with the learned potential PET-MAD (103 atoms): 1,452 s on 16 vCPUs (AMD EPYC).", "a search for a step's saddles with the learned potential PET-MAD, 2 runs (103 to 130 atoms): 1,978 to 4,770 s each on 16 vCPUs (AMD EPYC, Intel Xeon).", "a search for a fragment's poses among spectators with the learned potential PET-MAD (130 atoms): 1,362 s on 16 vCPUs (AMD EPYC).", "rev-vdW-DF2 search for a saddle and its ends in our DFT code, with the learned potential PET-MAD choosing the steps (130 atoms): 2,404 s on 16 vCPUs (AMD EPYC).", "r²SCAN+rVV10 single point on a slab in our DFT code, with a search for lower electronic states, 2 runs (117 to 130 atoms): 160 to 207 s each on 16 vCPUs (AMD EPYC).", "optB88-vdW single point on a slab in our DFT code, with a search for lower electronic states, 2 runs (117 to 130 atoms): 54 to 114 s each on 16 vCPUs (AMD EPYC, Intel Xeon).", "RPBE single point on a slab in our DFT code, with a search for lower electronic states, 2 runs (117 to 130 atoms): 42 to 63 s each on 16 vCPUs (AMD EPYC, Intel Xeon).", "rev-vdW-DF2 force constants of an adsorbate by finite differences in our DFT code, 3 runs (130 atoms): 654 to 1,195 s each on 16 vCPUs (Intel Xeon)."]}